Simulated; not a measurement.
{"formula": "KNi(CO3)2", "space_group": "R-3", "property": "Bader charges", "method": {"name": "r²SCAN+U (U = 2.4 eV on Ni), with Bader's analysis of the density", "program": "our DFT code", "known_error": "In our tests on over 100 crystals, our DFT code's and VASP's mean charges of an element differed by 0.01 e in the median, and by about 0.3 e at most, in perchlorates, where our DFT code's match a calculation with all the electrons."}, "notes": ["A Bader charge is not an oxidation state: in a salt it's usually smaller, and in an alloy it also counts how the atoms share the space.", "Our own script averages the atoms' charges, and gives any maximum of the density on a bond between two like atoms of a non-metal or metalloid to those atoms.", "Electrons between the atoms, as in an electride, count as an atom's unless the density has a maximum there.", "The remaining notes are on the crystal's structure and ground state.", "r²SCAN+U can choose the wrong magnetic order, or give one to a crystal that really has none."], "caution": "The crystal's structure or ground state is in some doubt; see the notes after the results.", "values": {"mean_charges_e": {"K": 0.89, "Ni": 1.49, "C": 2.4, "O": -1.2}, "mean_basin_volumes_Å3": {"K": 19.7, "Ni": 8.4, "C": 3.1, "O": 14.4}}, "structure": {"cell": {"a": 4.774, "c": 18.538}, "sites": [["K", "3a", 0, 0, 0], ["Ni", "3b", 0, 0, 0.5], ["C", "6c", 0, 0, 0.2276], ["O", "18f", 0.0363, 0.284, 0.2294]], "relaxed_in": "r²SCAN+U (U = 2.4 eV on Ni)", "starting_structure": "a calculated one from the Alexandria database"}, "ground_state": {"method": "r²SCAN+U", "program": "our DFT code", "energy_above_hull_meV_per_atom": 54, "magnetic_order": "ferromagnetic", "kind_of_order_is_decided_in_this_method": false}, "notes_on_the_results": {"notes": ["The remaining notes are on the crystal's structure and ground state.", "The magnetic order is undecided, since the lowest states are too close to rank with confidence.", "The crystal comes out as a metal with its U, which suits insulators: a U favours moments, and an order of charges or orbitals that would open a gap can be missed."]}, "run_times": {"this_property": ["Our DFT code, r²SCAN+U single point with Bader charges (10 atoms, 864 k-points, spin-polarised): 37 s on 16 vCPUs (Intel Xeon)."]}}